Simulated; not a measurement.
{"formula": "C3S8", "space_group": "P-1", "property": "orbital make-up of the electronic states", "method": {"name": "r²SCAN+rVV10, with Löwdin's projections of the states", "program": "our DFT code", "known_error": "In our tests on 61 crystals, our DFT code and VASP agreed within 0.05 eV on a centre and 1 point on a share nine times in ten, but another choice of orbitals often changes a share by 10 to 60% of itself, and typically moves a centre by 0.1 eV, or by 0.3 for an early metal's d and 0.7 for a metal's p."}, "notes": ["Our DFT code projects the states on free atoms' orbitals, made orthogonal by Löwdin's method, and our own script averages over energy, so counts and shares are approximate.", "A shell's centre is the mean energy of the middle 80% of its filled states, over all its element's atoms, and its marks are the means around their 10% and 90% points. Its count includes its share of the bonds, so a formally empty shell has one too.", "Energies are from the valence-band top, and states are counted down to −17 eV. A shell may have gaps between its marks, so its centre is a mean and needn't be a level. Weight in a distant band can pull a mark far out, and the centre too.", "The shares of the highest filled and the lowest empty state are means over any states that are degenerate with them. Those within 0.3 eV can differ, since a flatter band nearby can outweigh that state.", "The rest of the states lies in shells that aren't named, such as most elements' outer s, or in no orbital, as between the atoms."], "caution": "The crystal's structure or ground state is in some doubt; see the notes after the results.", "values": {"filled_shells": {"C 2p": {"electrons_per_atom": 3.1, "centre_eV": null, "lower_mark_eV": null, "upper_mark_eV": -2.2}, "S 3p": {"electrons_per_atom": 4.0, "centre_eV": -3.66, "lower_mark_eV": -8.8, "upper_mark_eV": -0.7}}, "shares_within_0.3_eV_of_the_valence_band_top_percent": {"S 3p": 86, "C 2p": 11, "the rest": 3}, "shares_within_0.3_eV_of_the_conduction_band_bottom_percent": {"S 3p": 52, "C 2p": 33, "the rest": 15}, "shares_of_the_highest_filled_state_percent": {"S 3p": 80, "C 2p": 17, "the rest": 3}, "shares_of_the_lowest_empty_state_percent": {"S 3p": 49, "C 2p": 35, "the rest": 16}}, "structure": {"cell": {"a": 4.321, "b": 9.102, "c": 11.715, "alpha": 101.72, "beta": 96.02, "gamma": 92.89}, "sites": [["C", "2i", 0.1416, 0.4694, 0.3116], ["C", "2i", 0.1775, 0.2923, 0.6795], ["C", "2i", 0.2125, 0.3624, 0.7952], ["S", "2i", 0.0265, 0.528, 0.8289], ["S", "2i", 0.0526, 0.6219, 0.4148], ["S", "2i", 0.108, 0.9545, 0.663], ["S", "2i", 0.1829, 0.1204, 0.9366], ["S", "2i", 0.3366, 0.9405, 0.8245], ["S", "2i", 0.3532, 0.13, 0.6163], ["S", "2i", 0.3628, 0.338, 0.3442], ["S", "2i", 0.4363, 0.3062, 0.9108]], "relaxed_in": "r²SCAN+rVV10", "starting_structure": "a measured one from the Crystallography Open Database"}, "ground_state": {"method": "r²SCAN+rVV10", "program": "our DFT code", "energy_above_hull_meV_per_atom": 226, "magnetic_order": "none"}, "notes_on_the_results": {"notes": ["Part of C 2p lies far down, among the s bands, which pull its lower mark down to −14.2 eV, and can pull its centre too, which comes out at −7.06 eV, so neither is given as a value.", "The remaining notes are on the crystal's structure and ground state.", "In our tests on crystals of molecules, so narrow a gap in r²SCAN+rVV10 was typically 25 to 40% narrower than HSE06's, which may itself be too narrow."]}, "run_times": {"this_property": ["Our DFT code, r²SCAN+rVV10 single point with density of states (22 atoms, 54 k-points, 455-point k-mesh for the density of states): 1.7 min on 16 vCPUs (Intel Xeon)."]}}